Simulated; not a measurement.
{"formula": "CaSO4", "space_group": "P2_1/c", "property": "infrared spectrum", "method": {"name": "r²SCAN, from the harmonic vibrations at Γ and the Born charges", "program": "dft", "known_error": "In our tests of r²SCAN on 200 measured infrared and Raman lines of 41 crystals, half of the frequencies were within 1.6% and nine in ten within 7%, soft ones worst, but no intensity was compared with a measurement."}, "notes": ["By symmetry, the optical modes are 18Ag + 18Bg, seen in Raman spectra alone; and 17Au + 16Bu, seen in infrared spectra alone.", "Only a few kinds of bond are examined in naming a mode's motion, so it may also stretch others.", "The lines are at their harmonic, transverse frequencies. Stability away from Γ wasn't calculated. Intensities are areas, averaged over directions and for a mole of the formula as it's written. A relative one has the largest as 100, and is null where symmetry forbids the line. Brackets give the direction of the field that is absorbed. Only the main shares of the kinetic energy are given.", "The remaining notes are on the crystal's structure and ground state.", "A real form can lie above another if it is made at high pressure or temperature. DFT can also misrank two forms, as r²SCAN puts rutile above anatase, and hcp Co above bcc.", "The gap in r²SCAN is typically 20 to 30% too narrow, by our tests."], "caution": "Some of these results are doubtful; see the notes after them.", "values": {"infrared_active_lines": 33, "strongest_line_cm-1": 1123, "its_intensity_km_per_mol": 786, "total_intensity_km_per_mol": 3637, "highest_polar_longitudinal_frequency_cm-1": 1254, "lines": [{"frequency_cm-1": 88, "symmetry": "Bg", "relative_intensity": null, "raman_active": true, "kinetic_energy": "O 74%, Ca 21%", "motion": "turns SO₄ groups"}, {"frequency_cm-1": 105, "symmetry": "Ag", "relative_intensity": null, "raman_active": true, "kinetic_energy": "O 50%, Ca 33%, S 16%"}, {"frequency_cm-1": 110, "symmetry": "Bu (⊥ b)", "relative_intensity": 4, "raman_active": false, "kinetic_energy": "O 59%, Ca 28%"}, {"frequency_cm-1": 113, "symmetry": "Au (∥ b)", "relative_intensity": 1, "raman_active": false, "kinetic_energy": "O 50%, Ca 35%, S 15%"}, {"frequency_cm-1": 129, "symmetry": "Ag", "relative_intensity": null, "raman_active": true, "kinetic_energy": "O 45%, Ca 34%, S 21%", "motion": "shifts SO₄ groups"}, {"frequency_cm-1": 135, "symmetry": "Bg", "relative_intensity": null, "raman_active": true, "kinetic_energy": "O 71%, Ca 19%"}, {"frequency_cm-1": 140, "symmetry": "Au (∥ b)", "relative_intensity": 1, "raman_active": false, "kinetic_energy": "O 69%, Ca 24%"}, {"frequency_cm-1": 142, "symmetry": "Ag", "relative_intensity": null, "raman_active": true, "kinetic_energy": "O 72%, S 23%", "motion": "shifts SO₄ groups"}, {"frequency_cm-1": 143, "symmetry": "Bg", "relative_intensity": null, "raman_active": true, "kinetic_energy": "O 75%, Ca 21%", "motion": "turns SO₄ groups"}, {"frequency_cm-1": 146, "symmetry": "Ag", "relative_intensity": null, "raman_active": true, "kinetic_energy": "O 60%, Ca 29%"}, {"frequency_cm-1": 155, "symmetry": "Bu (⊥ b)", "relative_intensity": 2, "raman_active": false, "kinetic_energy": "O 87%", "motion": "turns SO₄ groups"}, {"frequency_cm-1": 156, "symmetry": "Au (∥ b)", "relative_intensity": 0, "raman_active": false, "kinetic_energy": "O 48%, Ca 38%"}, {"frequency_cm-1": 160, "symmetry": "Bg", "relative_intensity": null, "raman_active": true, "kinetic_energy": "O 48%, Ca 40%"}, {"frequency_cm-1": 174, "symmetry": "Ag", "relative_intensity": null, "raman_active": true, "kinetic_energy": "Ca 61%, O 30%"}, {"frequency_cm-1": 176, "symmetry": "Ag", "relative_intensity": null, "raman_active": true, "kinetic_energy": "Ca 60%, O 34%"}, {"frequency_cm-1": 177, "symmetry": "Bu (⊥ b)", "relative_intensity": 22, "raman_active": false, "kinetic_energy": "Ca 50%, O 40%"}, {"frequency_cm-1": 180, "symmetry": "Au (∥ b)", "relative_intensity": 0, "raman_active": false, "kinetic_energy": "Ca 58%, O 28%"}, {"frequency_cm-1": 182, "symmetry": "Bg", "relative_intensity": null, "raman_active": true, "kinetic_energy": "Ca 52%, O 27%, S 21%"}, {"frequency_cm-1": 190, "symmetry": "Ag", "relative_intensity": null, "raman_active": true, "kinetic_energy": "O 65%, Ca 32%"}, {"frequency_cm-1": 197, "symmetry": "Au (∥ b)", "relative_intensity": 21, "raman_active": false, "kinetic_energy": "Ca 51%, O 43%"}, {"frequency_cm-1": 199, "symmetry": "Bu (⊥ b)", "relative_intensity": 9, "raman_active": false, "kinetic_energy": "O 56%, Ca 26%, S 18%", "motion": "shifts SO₄ groups"}, {"frequency_cm-1": 208, "symmetry": "Bg", "relative_intensity": null, "raman_active": true, "kinetic_energy": "O 52%, Ca 27%, S 21%", "motion": "shifts SO₄ groups"}, {"frequency_cm-1": 208, "symmetry": "Au (∥ b)", "relative_intensity": 0, "raman_active": false, "kinetic_energy": "O 76%, Ca 24%", "motion": "turns SO₄ groups"}, {"frequency_cm-1": 215, "symmetry": "Bu (⊥ b)", "relative_intensity": 15, "raman_active": false, "kinetic_energy": "Ca 80%, O 20%"}, {"frequency_cm-1": 215, "symmetry": "Bg", "relative_intensity": null, "raman_active": true, "kinetic_energy": "Ca 48%, O 47%"}, {"frequency_cm-1": 225, "symmetry": "Bu (⊥ b)", "relative_intensity": 18, "raman_active": false, "kinetic_energy": "O 62%, Ca 34%"}, {"frequency_cm-1": 225, "symmetry": "Bg", "relative_intensity": null, "raman_active": true, "kinetic_energy": "O 45%, Ca 37%, S 18%", "motion": "shifts SO₄ groups"}, {"frequency_cm-1": 227, "symmetry": "Au (∥ b)", "relative_intensity": 3, "raman_active": false, "kinetic_energy": "O 85%", "motion": "turns SO₄ groups"}, {"frequency_cm-1": 231, "symmetry": "Ag", "relative_intensity": null, "raman_active": true, "kinetic_energy": "O 60%, Ca 36%"}, {"frequency_cm-1": 246, "symmetry": "Au (∥ b)", "relative_intensity": 3, "raman_active": false, "kinetic_energy": "O 59%, Ca 30%"}, {"frequency_cm-1": 248, "symmetry": "Ag", "relative_intensity": null, "raman_active": true, "kinetic_energy": "O 86%", "motion": "turns SO₄ groups"}, {"frequency_cm-1": 249, "symmetry": "Bg", "relative_intensity": null, "raman_active": true, "kinetic_energy": "O 59%, Ca 29%"}, {"frequency_cm-1": 260, "symmetry": "Bu (⊥ b)", "relative_intensity": 4, "raman_active": false, "kinetic_energy": "O 86%", "motion": "turns SO₄ groups"}, {"frequency_cm-1": 417, "symmetry": "Bu (⊥ b)", "relative_intensity": 0, "raman_active": false, "kinetic_energy": "O 99%", "motion": "bends SO₄ groups"}, {"frequency_cm-1": 427, "symmetry": "Bg", "relative_intensity": null, "raman_active": true, "kinetic_energy": "O 99%", "motion": "bends SO₄ groups"}, {"frequency_cm-1": 438, "symmetry": "Au (∥ b)", "relative_intensity": 0, "raman_active": false, "kinetic_energy": "O 98%", "motion": "bends SO₄ groups"}, {"frequency_cm-1": 445, "symmetry": "Ag", "relative_intensity": null, "raman_active": true, "kinetic_energy": "O 100%", "motion": "bends SO₄ groups"}, {"frequency_cm-1": 480, "symmetry": "Ag", "relative_intensity": null, "raman_active": true, "kinetic_energy": "O 99%", "motion": "bends SO₄ groups"}, {"frequency_cm-1": 496, "symmetry": "Au (∥ b)", "relative_intensity": 0, "raman_active": false, "kinetic_energy": "O 99%", "motion": "bends SO₄ groups"}, {"frequency_cm-1": 499, "symmetry": "Bu (⊥ b)", "relative_intensity": 0, "raman_active": false, "kinetic_energy": "O 99%", "motion": "bends SO₄ groups"}, {"frequency_cm-1": 505, "symmetry": "Bg", "relative_intensity": null, "raman_active": true, "kinetic_energy": "O 99%", "motion": "bends SO₄ groups"}, {"frequency_cm-1": 579, "symmetry": "Au (∥ b)", "relative_intensity": 9, "raman_active": false, "kinetic_energy": "O 77%, S 23%", "motion": "bends SO₄ groups"}, {"frequency_cm-1": 585, "symmetry": "Ag", "relative_intensity": null, "raman_active": true, "kinetic_energy": "O 76%, S 23%", "motion": "bends SO₄ groups"}, {"frequency_cm-1": 600, "symmetry": "Bu (⊥ b)", "relative_intensity": 9, "raman_active": false, "kinetic_energy": "O 77%, S 23%", "motion": "bends SO₄ groups"}, {"frequency_cm-1": 602, "symmetry": "Bg", "relative_intensity": null, "raman_active": true, "kinetic_energy": "O 82%, S 17%", "motion": "bends SO₄ groups"}, {"frequency_cm-1": 607, "symmetry": "Au (∥ b)", "relative_intensity": 0, "raman_active": false, "kinetic_energy": "O 79%, S 21%", "motion": "bends SO₄ groups"}, {"frequency_cm-1": 611, "symmetry": "Bu (⊥ b)", "relative_intensity": 3, "raman_active": false, "kinetic_energy": "O 79%, S 20%", "motion": "bends SO₄ groups"}, {"frequency_cm-1": 611, "symmetry": "Ag", "relative_intensity": null, "raman_active": true, "kinetic_energy": "O 76%, S 24%", "motion": "bends SO₄ groups"}, {"frequency_cm-1": 628, "symmetry": "Bg", "relative_intensity": null, "raman_active": true, "kinetic_energy": "O 79%, S 19%", "motion": "bends SO₄ groups"}, {"frequency_cm-1": 650, "symmetry": "Bu (⊥ b)", "relative_intensity": 16, "raman_active": false, "kinetic_energy": "O 74%, S 26%", "motion": "bends SO₄ groups"}, {"frequency_cm-1": 657, "symmetry": "Ag", "relative_intensity": null, "raman_active": true, "kinetic_energy": "O 75%, S 24%", "motion": "bends SO₄ groups"}, {"frequency_cm-1": 657, "symmetry": "Bg", "relative_intensity": null, "raman_active": true, "kinetic_energy": "O 77%, S 22%", "motion": "bends SO₄ groups"}, {"frequency_cm-1": 662, "symmetry": "Au (∥ b)", "relative_intensity": 0, "raman_active": false, "kinetic_energy": "O 76%, S 23%", "motion": "bends SO₄ groups"}, {"frequency_cm-1": 997, "symmetry": "Au (∥ b)", "relative_intensity": 4, "raman_active": false, "kinetic_energy": "O 97%", "motion": "stretches S–O symmetrically"}, {"frequency_cm-1": 997, "symmetry": "Bu (⊥ b)", "relative_intensity": 3, "raman_active": false, "kinetic_energy": "O 97%", "motion": "stretches S–O symmetrically"}, {"frequency_cm-1": 1001, "symmetry": "Bg", "relative_intensity": null, "raman_active": true, "kinetic_energy": "O 99%", "motion": "stretches S–O symmetrically"}, {"frequency_cm-1": 1006, "symmetry": "Ag", "relative_intensity": null, "raman_active": true, "kinetic_energy": "O 98%", "motion": "stretches S–O symmetrically"}, {"frequency_cm-1": 1077, "symmetry": "Au (∥ b)", "relative_intensity": 99, "raman_active": false, "kinetic_energy": "O 58%, S 42%", "motion": "stretches S–O antisymmetrically"}, {"frequency_cm-1": 1081, "symmetry": "Bu (⊥ b)", "relative_intensity": 27, "raman_active": false, "kinetic_energy": "O 57%, S 43%", "motion": "stretches S–O antisymmetrically"}, {"frequency_cm-1": 1082, "symmetry": "Ag", "relative_intensity": null, "raman_active": true, "kinetic_energy": "O 58%, S 42%", "motion": "stretches S–O antisymmetrically"}, {"frequency_cm-1": 1114, "symmetry": "Ag", "relative_intensity": null, "raman_active": true, "kinetic_energy": "O 59%, S 41%", "motion": "stretches S–O antisymmetrically"}, {"frequency_cm-1": 1123, "symmetry": "Bu (⊥ b)", "relative_intensity": 100, "raman_active": false, "kinetic_energy": "O 57%, S 43%", "motion": "stretches S–O antisymmetrically"}, {"frequency_cm-1": 1130, "symmetry": "Bg", "relative_intensity": null, "raman_active": true, "kinetic_energy": "O 55%, S 44%", "motion": "stretches S–O antisymmetrically"}, {"frequency_cm-1": 1133, "symmetry": "Au (∥ b)", "relative_intensity": 1, "raman_active": false, "kinetic_energy": "O 56%, S 44%", "motion": "stretches S–O antisymmetrically"}, {"frequency_cm-1": 1142, "symmetry": "Ag", "relative_intensity": null, "raman_active": true, "kinetic_energy": "O 56%, S 44%", "motion": "stretches S–O antisymmetrically"}, {"frequency_cm-1": 1159, "symmetry": "Bg", "relative_intensity": null, "raman_active": true, "kinetic_energy": "O 56%, S 44%", "motion": "stretches S–O antisymmetrically"}, {"frequency_cm-1": 1169, "symmetry": "Bu (⊥ b)", "relative_intensity": 81, "raman_active": false, "kinetic_energy": "O 56%, S 44%", "motion": "stretches S–O antisymmetrically"}, {"frequency_cm-1": 1174, "symmetry": "Au (∥ b)", "relative_intensity": 4, "raman_active": false, "kinetic_energy": "O 56%, S 44%", "motion": "stretches S–O antisymmetrically"}, {"frequency_cm-1": 1181, "symmetry": "Bg", "relative_intensity": null, "raman_active": true, "kinetic_energy": "O 55%, S 44%", "motion": "stretches S–O antisymmetrically"}]}, "structure": {"cell": {"a": 6.357, "b": 6.893, "c": 8.092, "beta": 126.53}, "sites": [["Ca", "4e", 0.1847, 0.1555, 0.2809], ["S", "4e", 0.3104, 0.662, 0.1965], ["O", "4e", 0.1306, 0.6678, 0.6205], ["O", "4e", 0.1944, 0.5096, 0.2481], ["O", "4e", 0.3329, 0.6011, 0.0324], ["O", "4e", 0.4214, 0.2096, 0.1253]], "relaxed_in": "r²SCAN", "starting_structure": "a calculated one from the Materials Project"}, "ground_state": {"method": "r²SCAN", "program": "dft", "energy_above_hull_meV_per_atom": 14, "magnetic_order": "none"}, "notes_on_the_results": {"notes": ["The second strongest line, at 1077 cm⁻¹, is 99% as strong as the strongest, so a small error could make them change places.", "The Born charges, as means over directions and each element's atoms, are 2.59 for Ca, 3.55 for S and −1.54 for O. A line's dipole needn't follow from the mean Born charges, since their principal values run from −2.40 to −0.92 for O.", "The remaining notes are on the crystal's structure and ground state.", "The crystal lies 14 meV per atom above another structure of this formula, a measured one (COD 9017811) in space group Cmcm."]}, "run_times": {"this_property": ["r²SCAN DFPT Γ-point phonons, permittivity and Born charges with their ground state (24 atoms, 36 k-points, further k-points of its own for the field's response): 4.8 min on 4 vCPUs (Intel Xeon Platinum 8488C)."]}}